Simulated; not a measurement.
{"formula": "Ba2AuZn3Al4", "space_group": "P-4m2", "property": "Mössbauer parameters", "of": {"nucleus": "197Au"}, "method": {"name": "r²SCAN", "program": "dft", "known_error": "In our tests on ten salts, and no alloy, its splittings missed the measured ones by 0.4 mm/s on average, and by as much where they were small."}, "notes": ["The parameters are for atoms at rest. They are calculated with harder PAW data than usual. Velocities are for the γ ray of 77.3 keV. The splitting has the sign of eQVzz, for the ground level's tabulated quadrupole moment Q of +547 mb (Stone, IAEA, INDC(NDS)-0833, 2021).", "Spin–orbit coupling is left out, which can move the gradients at and beside Au. In our tests it moved some heavy elements' by next to nothing, and Bi's in Bi₂Se₃ by over half.", "The line was fitted to shifts from −1.47 to +2.45 mm/s, so one outside that range may be further off."], "structure": {"cell": {"a": 4.517, "c": 11.09}, "sites": [["Ba", "2g", 0, 0.5, 0.2484], ["Au", "1a", 0, 0, 0], ["Zn", "1b", 0.5, 0.5, 0], ["Zn", "2g", 0, 0.5, 0.6297], ["Al", "1c", 0.5, 0.5, 0.5], ["Al", "1d", 0, 0, 0.5], ["Al", "2g", 0, 0.5, 0.8816]], "relaxed_in": "r²SCAN", "starting_structure": "a calculated one from the Alexandria database"}, "values": {"sites": {"Au": {"isomer_shift_mm_per_s": null}}}, "ground_state": {"method": "r²SCAN", "program": "dft", "energy_above_hull_meV_per_atom": 57, "magnetic_order": "none"}, "notes_on_the_results": {"notes": ["At Au the isomer shift comes out as +4.69 mm/s.", "At Au the calculation gives a quadrupole splitting of +0.04 mm/s, from Vzz = +0.38 along c and η = 0 (a coarser mesh of k-points changes it by 0.05 mm/s), with Vzz in 10²¹ V/m². The mesh changes the quadrupole splitting by more than its size, so it isn't given as a value.", "By Löwdin's projections, Au's d orbitals hold 9.61 electrons, and dxy + dx²−y² − (dxz + dyz)/2 − dz² is 0.00, with z along the axis of Vzz. These counts move charge from anions to cations, so they compare only between sites with like neighbours, and to about 0.03 electron. A positive imbalance makes Vzz more positive, but uneven p orbitals, which aren't counted, often outweigh it.", "The isomer shift is against a source in Pt, from the density at the nucleus by a straight line that is fitted to the measured shifts of 12 sites. It misses those by nearly a fifth of their range, so the shift isn't given as a value."]}, "run_times": {"this_property": ["r²SCAN single point with electric field gradients (10 atoms, 1,690 k-points, 800 eV cutoff): 55 s on 16 vCPUs (AMD EPYC).", "r²SCAN single point with electric field gradients (10 atoms, 784 k-points, 800 eV cutoff): 2.3 min on 4 vCPUs (AMD EPYC).", "r²SCAN single point (10 atoms, 384 k-points): 27 s on 4 vCPUs (AMD EPYC).", "Together these used 26 vCPU-minutes."]}}